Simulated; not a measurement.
{"formula": "Rb6Au2BrCl3", "space_group": "C2/m", "property": "relaxed structure and formation energy", "method": {"name": "r²SCAN+rVV10", "program": "our DFT code"}, "notes": ["A learned potential took the relaxation's first steps, and DFT finished it. No distortion of lower symmetry was looked for, except any that an order of spins or orbitals brings, so the crystal may be unstable against one.", "The values with spin–orbit coupling rest on a further run, with no atom moved. All the others leave it out. In our tests on six compounds, our DFT code and VASP differed by 0.01 eV per atom on average in the coupling's effect on the formation energy.", "The hull is built from a list of measured and predicted phases of these elements, in the same method. Most of those were relaxed by a learned potential and then loosely by DFT, which in a few left the potential's cell as it was.", "In our tests the cohesive energies of 22 transition metals missed by 0.4 eV per atom on average, and a compound carries its elements' errors in proportion.", "A label such as Rb1 counts that element's sites, in the structure's order.", "The formation energy is relative to bcc Rb, fcc Au, solid Br₂ and Cl₂ molecules.", "Our list of phases has no other structure of this formula, so none was compared.", "In our tests on compounds of Rh, Ir, Pd, Pt or Au with oxygen or a halogen, the gap in r²SCAN+rVV10 was typically 30 to 50% narrower than HSE06's, which may itself be too wide."], "structure": {"cell": {"a": 20.713, "b": 4.707, "c": 9.527, "beta": 104.15}, "sites": [["Rb", "4i", 0.1627, 0, 0.5962], ["Rb", "4i", 0.1696, 0, 0.0796], ["Rb", "4i", 0.4979, 0, 0.2567], ["Au", "4i", 0.3314, 0, 0.6597], ["Br", "2a", 0, 0, 0], ["Cl", "2c", 0, 0, 0.5], ["Cl", "4i", 0.3338, 0, 0.1624]], "relaxed_in": "r²SCAN+rVV10", "before_relaxation": {"source": "a calculated one from the Alexandria database", "space_group": "C2/m", "cell": {"a": 21.299, "b": 4.835, "c": 9.805, "beta": 104}, "sites": [["Rb", "4i", 0.1621, 0, 0.5949], ["Rb", "4i", 0.1694, 0, 0.0754], ["Rb", "4i", 0.4976, 0, 0.2555], ["Au", "4i", 0.3318, 0, 0.6634], ["Br", "2a", 0, 0, 0], ["Cl", "2c", 0, 0, 0.5], ["Cl", "4i", 0.334, 0, 0.1645]]}}, "values": {"formation_energy_eV_per_atom": -1.513, "energy_above_hull_meV_per_atom": 46, "cohesive_energy_eV_per_atom": 3.02, "band_gap_eV": 3.38, "gap_is_direct": false, "least_direct_gap_eV": 3.56, "density_g_per_cm3": 4.03, "volume_Å3_per_atom": 37.53, "magnetic_order": "none", "formation_energy_with_spin_orbit_eV_per_atom": -1.489, "band_gap_with_spin_orbit_eV": 3.32, "least_direct_gap_with_spin_orbit_eV": 3.49, "dimensions_of_bonding": 3, "is_polar": false, "nearest_neighbours_Å": {"Rb–Cl": 3.27, "Rb–Au": 3.4, "Rb–Br": 3.4}, "neighbours": {"Rb1": "3 Cl (1 at 3.27 and 2 at 3.28 Å) and 3 Au (1 at 3.40 and 2 at 3.41 Å)", "Rb2": "3 Cl (2 at 3.28 and 1 at 3.30 Å), 1 Br at 3.41 Å and 2 Au at 3.43 Å [RbCl₃Br, with angles of 90, 91, 92 and 179°]", "Rb3": "3 Cl at 3.30 Å, 2 Br at 3.40 Å and 1 Au at 3.43 Å", "Au": "6 Rb (1 at 3.40, 2 at 3.41 and 3 at 3.43 Å) [octahedron, angles 87 to 95°]", "Br": "6 Rb (4 at 3.40 and 2 at 3.41 Å) [BrRb₆ octahedron]", "Cl1 and Cl2": "6 Rb at 3.27 to 3.30 Å [ClRb₆ octahedron]"}, "lowest_mixture_of_other_formulas": [{"formula": "RbCl", "space_group": "Pm-3m", "share_of_atoms": 0.5, "formation_energy_eV_per_atom": -2.282, "structure_is_from": "the Materials Project"}, {"formula": "RbAu", "space_group": "Cmcm", "share_of_atoms": 0.333, "formation_energy_eV_per_atom": -0.26, "structure_is_from": "Alexandria"}, {"formula": "RbBr", "space_group": "Pm-3m", "share_of_atoms": 0.167, "formation_energy_eV_per_atom": -1.985, "structure_is_from": "the Materials Project"}], "energy_above_that_mixture_meV_per_atom": 46}, "notes_on_the_results": {"notes": ["The RbCl in the mixture lies 5 meV per atom below its usual form, which is in space group Fm-3m (COD 9009736).", "The RbAu in the mixture lies 20 meV per atom below a measured form, which is in space group Pm-3m (COD 1517938).", "The RbBr in the mixture lies 3 meV per atom below its usual form, which is in space group Fm-3m (COD 9009737).", "No moments survive from a start with parallel spins.", "The band gap is indirect, from a point near k = (0.52, 0.43, 0.3) to the zone-boundary point k = (1, 0, −0.5). The least direct gap lies at the zone-boundary point k = (1, 0, −0.5). Here k is in the reciprocal axes of the conventional cell."], "on_the_method": {"known_error": "On compounds with a large volume per atom in our tests, it missed measured formation enthalpies by 0.06 eV per atom and volumes by 1.7% on average. Its competing phases and elements may have used any of our builds. Put on one zero, their energies agreed within 0.13 meV per atom in nine of ten, but about one magnetic run in fifty ended in another state."}}, "run_times": {"relaxation_and_ground_state": ["The learned potential PET-MAD, first guess at the structure, which DFT may not use (12 atoms): 12 s on 4 vCPUs (AMD EPYC).", "Our DFT code, r²SCAN+rVV10 single point, 2 runs (12 atoms): 9 s (15 k-points) and 19 s (24 k-points, spin-polarised) on 4 vCPUs (Intel Xeon).", "Our DFT code, r²SCAN+rVV10 relaxation, 2 runs (12 atoms): 11 s (96 k-points, 2 steps) and 23 s (24 k-points, 6 steps) on 16 vCPUs (Intel Xeon).", "Our DFT code, r²SCAN+rVV10 single point with band energies, 3 runs (12 atoms, 24 k-points): from 7 s (bands at 76 k-points) to 14 s (bands at 47 k-points) on 16 vCPUs, summing to 33 s.", "Our DFT code, r²SCAN+rVV10+SOC single point with band energies (12 atoms, 15 k-points, bands at 13 k-points): 15 s on 16 vCPUs (Intel Xeon).", "Together these used 25 vCPU-minutes."]}}